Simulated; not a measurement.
{"formula": "Rb3KTh2Te6", "space_group": "C2/m", "property": "relaxed structure and formation energy", "method": {"name": "r²SCAN+rVV10", "program": "our DFT code"}, "notes": ["A learned potential took the relaxation's first steps, and DFT finished it. No distortion of lower symmetry was looked for, except any that an order of spins or orbitals brings, so the crystal may be unstable against one.", "The values with spin–orbit coupling rest on a further run, with no atom moved. All the others leave it out. In our tests on ThN and ThTe, the coupling raised the formation energy by 0.01 eV per atom in our DFT code, but by 0.06 and 0.03 in VASP.", "The hull is built from a list of measured and predicted phases of these elements, in the same method. Most of those were relaxed by a learned potential and then loosely by DFT, which in a few left the potential's cell as it was.", "In our tests the cohesive energies of Th to Cm missed by up to 1 eV per atom.", "A label such as Rb1 counts that element's sites, in the structure's order.", "The formation energy is relative to bcc Rb, bcc K, fcc Th and trigonal Te.", "Our list of phases has no other structure of this formula, so none was compared.", "Thorium has no stable isotope, so this crystal is radioactive.", "The gap in r²SCAN+rVV10 is typically 20 to 30% too narrow, by our tests.", "With spin–orbit coupling a gap in r²SCAN+rVV10 is usually too narrow, so it needn't be nearer the real one than the gap without."], "structure": {"cell": {"a": 21.588, "b": 4.674, "c": 10.139, "beta": 106.63}, "sites": [["Rb", "2a", 0, 0, 0], ["Rb", "4i", 0.345, 0, 0.6682], ["K", "2c", 0, 0, 0.5], ["Th", "4i", 0.3358, 0, 0.171], ["Te", "4i", 0.173, 0, 0.6272], ["Te", "4i", 0.1783, 0, 0.0551], ["Te", "4i", 0.4793, 0, 0.2434]], "relaxed_in": "r²SCAN+rVV10", "before_relaxation": {"source": "a calculated one from the Alexandria database", "space_group": "C2/m", "cell": {"a": 21.876, "b": 4.712, "c": 10.336, "beta": 106.73}, "sites": [["Rb", "2a", 0, 0, 0], ["Rb", "4i", 0.3448, 0, 0.666], ["K", "2c", 0, 0, 0.5], ["Th", "4i", 0.3352, 0, 0.1691], ["Te", "4i", 0.1737, 0, 0.6333], ["Te", "4i", 0.1793, 0, 0.0523], ["Te", "4i", 0.4777, 0, 0.2416]]}}, "values": {"formation_energy_eV_per_atom": -1.437, "energy_above_hull_meV_per_atom": 26, "cohesive_energy_eV_per_atom": 4.03, "band_gap_eV": 1.5, "gap_is_direct": false, "least_direct_gap_eV": 1.52, "density_g_per_cm3": 5.17, "volume_Å3_per_atom": 40.85, "magnetic_order": "none", "formation_energy_with_spin_orbit_eV_per_atom": -1.433, "band_gap_with_spin_orbit_eV": 1.36, "least_direct_gap_with_spin_orbit_eV": 1.38, "dimensions_of_bonding": 3, "is_polar": false, "nearest_neighbours_Å": {"Th–Te": 2.97, "K–Te": 3.43, "Rb–Te": 3.52}, "neighbours": {"Rb1": "6 Te (4 at 3.52 and 2 at 3.73 Å) [RbTe₆ octahedron, angles 77 to 103°]", "Rb2": "6 Te at 3.62 to 3.79 Å [RbTe₆ octahedron, angles 75 to 102°]", "K": "6 Te (4 at 3.43 and 2 at 3.59 Å) [KTe₆ octahedron, angles 80 to 100°]", "Th": "6 Te at 2.97 to 3.26 Å [ThTe₆ octahedron, angles 82 to 96°]", "Te1": "2 Th at 3.15 Å (96° apart), 1 K at 3.59 Å and 3 Rb (1 at 3.62 and 2 at 3.73 Å)", "Te2": "3 Th (2 at 3.23 and 1 at 3.26 Å) and 3 Rb (1 at 3.73 and 2 at 3.79 Å)", "Te3": "1 Th at 2.97 Å, 2 K at 3.43 Å and 3 Rb (2 at 3.52 and 1 at 3.64 Å)"}, "lowest_mixture_of_other_formulas": [{"formula": "Rb2ThTe3", "space_group": "C2/m", "share_of_atoms": 0.75, "formation_energy_eV_per_atom": -1.46, "structure_is_by_analogy": true}, {"formula": "K2ThTe3", "space_group": "C2/m", "share_of_atoms": 0.25, "formation_energy_eV_per_atom": -1.471, "structure_is_by_analogy": true}], "energy_above_that_mixture_meV_per_atom": 26}, "notes_on_the_results": {"notes": ["Through its 6 Te, Th shares edges with 4 Th. That count leaves out Rb and K.", "No moments survive from a start with parallel spins.", "The band gap is indirect, from Γ to the zone-boundary point k = (1, 0, 0). The least direct gap lies at Γ. Here k is in the reciprocal axes of the conventional cell."], "on_the_method": {"known_error": "On compounds with a large volume per atom in our tests, it missed measured formation enthalpies by 0.06 eV per atom and volumes by 1.7% on average. Its competing phases and elements may have used any of our builds. Put on one zero, their energies agreed within 0.13 meV per atom in nine of ten, but about one magnetic run in fifty ended in another state."}}, "run_times": {"relaxation_and_ground_state": ["The learned potential PET-MAD, first guess at the structure, which DFT may not use (12 atoms): 15 s on 4 vCPUs (AMD EPYC).", "Our DFT code, r²SCAN+rVV10 single point, 2 runs (12 atoms): 13 s (15 k-points) and 32 s (24 k-points, spin-polarised) on 4 vCPUs (Intel Xeon).", "Our DFT code, r²SCAN+rVV10 relaxation, 2 runs (12 atoms): 10 s (96 k-points, 2 steps) and 13 s (24 k-points, 7 steps) on 16 vCPUs (Intel Xeon).", "Our DFT code, r²SCAN+rVV10 single point with band energies, 2 runs (12 atoms, 24 k-points): 14 s (bands at 21 k-points) and 18 s (bands at 61 k-points) on 16 vCPUs (Intel Xeon).", "Our DFT code, r²SCAN+rVV10+SOC single point with band energies, 2 runs (12 atoms, 15 k-points): 14 s (with a search for the band edges over many further k-points) and 22 s (bands at 9 k-points) on 16 vCPUs (Intel Xeon).", "Together these used 28 vCPU-minutes."]}}